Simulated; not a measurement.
{"formula": "Sc6Fe2Zn", "space_group": "Immm", "property": "Bader charges", "method": {"name": "r²SCAN, with Bader's analysis of the density", "program": "our DFT code", "known_error": "In our tests on over 100 crystals, our DFT code's and VASP's mean charges of an element differed by 0.01 e in the median, and by about 0.3 e at most, in perchlorates, where our DFT code's match a calculation with all the electrons."}, "notes": ["Sites are numbered by element in the order of the structure's list, and are given only where an element's atoms differ by 0.05 e or more.", "A Bader charge is not an oxidation state: in a salt it's usually smaller, and in an alloy it also counts how the atoms share the space.", "Our own script averages the atoms' charges, and gives any maximum of the density on a bond between two like atoms of a non-metal or metalloid to those atoms.", "Electrons between the atoms, as in an electride, count as an atom's unless the density has a maximum there.", "The remaining notes are on the crystal's structure and ground state.", "r²SCAN puts the magnetic metals Cr, Fe and Co too low in energy beside many of their compounds, so one that has been made can seem unstable, most of all where that element is among its competing phases.", "r²SCAN can give a metal moments that are too large, or that the real one lacks, and can choose the wrong order."], "structure": {"cell": {"a": 8.922, "b": 8.736, "c": 9.285}, "sites": [["Sc", "8l", 0, 0.3003, 0.241], ["Sc", "8m", 0.2081, 0, 0.1815], ["Sc", "8n", 0.2778, 0.3179, 0], ["Fe", "4g", 0, 0.1313, 0], ["Fe", "4i", 0, 0, 0.3817], ["Zn", "2b", 0, 0.5, 0.5], ["Zn", "2d", 0.5, 0, 0.5]], "relaxed_in": "r²SCAN", "starting_structure": "a calculated one from the Alexandria database"}, "values": {"mean_charges_e": {"Sc": 1.12, "Fe": -2.2, "Zn": -2.34}, "charges_of_unlike_sites_e": {"Sc1": 1.0, "Sc2": 1.14, "Sc3": 1.23, "Fe1": -2.08, "Fe2": -2.32, "Zn1": -2.54, "Zn2": -2.14}, "mean_basin_volumes_Å3": {"Sc": 15.2, "Fe": 27.8, "Zn": 34.1}}, "ground_state": {"method": "r²SCAN", "program": "our DFT code", "energy_above_hull_meV_per_atom": 70, "magnetic_order": "ferromagnetic"}, "run_times": {"this_property": ["Our DFT code, r²SCAN single point with Bader charges (18 atoms, 256 k-points, spin-polarised): 84 s on 16 vCPUs (AMD EPYC)."]}}